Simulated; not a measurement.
{"step": "Ir(cyclo[CH2CH2CHCHCH2CHCHCH])(Cp)* → Ir(Cp)* + cyclo[CH2CH2CHCHCH2CHCHCH]*", "abbreviations": {"Cp": "cyclopentadienyl, C5H5"}, "face": "Ir(100)", "about": "Part of a network of reactions for the thermal atomic layer deposition of Ir on itself. The slab was cut from the crystal at rev-vdW-DF2's lattice (a = 3.859 Å), and is 7.7 Å thick, with its lowest 60% of atoms held. In rev-vdW-DF2 its surface energy is 22% above that of the lowest face that was tried, (111). In rev-vdW-DF2's tests of this slab with Cl, CO and an adatom, a finer k-mesh than the energies' moved an energy of adsorption by up to 0.009 eV (0.5%), a wider cell (where the site was the same) by 0.02 eV (0.9%), and more held layers by 0.06 eV (3.3%), where the percentages are of those energies' mean size. This face is as it was cut. A real clean Ir(100) takes on a denser, nearly hexagonal top layer, which many adsorbates undo, and which wasn't calculated.", "method": "Plane-wave PAW DFT in our DFT code. rev-vdW-DF2 made the structures and vibrations, from starts that learned potentials proposed, and r²SCAN+rVV10, optB88-vdW and RPBE are single points on those structures. optB88-vdW is close kin to rev-vdW-DF2, so their agreement shows little, and RPBE has no dispersion, so it binds large fragments too weakly. A star marks what is adsorbed. Each fragment is alone in its cell on a clean face, where a film that grows is crowded and rough. Energies are electronic, with no zero-point energy unless they say so. The slab is Ir125, with its lowest 75 atoms held, in a cell of 1.86 nm² by 27.5 Å, with a dipole correction. Its k-mesh is 2×2 shifted for structures and 3×3 shifted for energies, which are extrapolated from a Gaussian smearing of 0.2 eV. Each energy had a search for lower electronic states. rev-vdW-DF2's also tested for a magnet, and the other methods have spin only where it found one. Wavenumbers are with the slab held still, so by the reduced mass the stretch of a bond to one of its atoms is too low, by up to about half where that atom is much the lighter. Reactants and products are each at their lowest found, and apart, from runs that aren't among those timed here. Atoms count as bonded within 1.22 times the sum of their covalent radii plus 0.1 Å, and hollows of different stacking aren't told apart.", "search": "The learned potential PET-MAD began 64 scans, and refined the lowest. Another learned potential climbed from 32 copies of the lowest tops. DFT tried 4 of the lowest paths, and a lower one may exist. Moves between sites and conformers are taken to be faster than the step. One calculator jumped between all these structures, which is the likely cause of any warning on its trajectory's energy.", "known_errors": ["Against 15 barriers of small molecules on Ru, Rh, Ir and NiAl, derived from measurements (three are those of functionals that match molecular beams, one of them RPBE), the mean absolute error was 0.41 eV (46% of the mean size) in rev-vdW-DF2, 0.50 (55%) in r²SCAN+rVV10, 0.35 (39%) in optB88-vdW and 0.16 (18%) in RPBE. On average rev-vdW-DF2 put the 7 from the gas 0.56 eV (77%) too low, the 5 splittings on the surface 0.29 eV (31%) too low and the 3 recombinations 0.28 eV (22%) too high. In rev-vdW-DF2, 29 differences between them of over 0.2 eV (0.87 on average) were 58% off, and 86% had the right sign. So rev-vdW-DF2 missed our pass mark (0.2 eV and 25%, with differences under 50% off and 85% right in sign). RPBE met it. Trends between faces are barely tested. No measured case had a halogen, a precursor or a large ligand, or was on Mo or a silicide.", "In all 26 whole reactions that were checked against tabulated enthalpies (of metal halides, carbonyls and RuO₄), all four methods put the way from the gaseous precursor to the film too far uphill, by a mean 1.6 to 1.9 eV a molecule (47% to 57% of the mean size). Their spread doesn't show this error, and how it's shared among the steps is unknown.", "A random 162 steps were searched again on PET-MAD alone, about three times as hard and from another seed. In rev-vdW-DF2 its top was over 0.1 eV lower (about 14% of a typical barrier) in 24, and that much higher in 11. Only 10 of the lower ones were converged saddles that lead to the products, and those were at most 0.5 eV lower.", "As a test of the program alone, VASP made r²SCAN+rVV10 single points on the same structures for 1099 steps of smaller fragments without spin. Its barriers differed from our DFT code's by a mean 0.004 eV (0.6% of their mean size), and by at most 0.03."], "outcome": "The top is a saddle that was converged on DFT's forces, with a negative curvature along its mode. DFT relaxations from its two sides gave the structures before and after it. Those could stop at 0.05 eV/Å, so either may be a shelf and no true minimum. The Ir–C distance is already 2.70 Å in the minimum before this saddle, which is past what counts as a bond. ", "top_above_the_reactants_eV": {"r²SCAN+rVV10": 1.69, "optB88-vdW": 1.39, "RPBE": 1.3}, "reaction_energy_eV": {"rev-vdW-DF2": -0.7, "r²SCAN+rVV10": -0.67, "optB88-vdW": -0.84, "RPBE": -1.51, "range": "0.84 eV, 90% of their mean size (0.17 eV without RPBE)", "signs": "agree"}, "rates": {"about": "By transition-state theory, at kT/h over the highest in free energy of the top and the two sides, with no tunnelling, diffusion or count of equivalent paths. Where two fragments meet, a constant is per site, and is to be multiplied by both coverages. The adsorbate's atoms vibrate harmonically on a rigid slab, with imaginary modes and those under 50 cm⁻¹ raised to that, which understates the entropy of what is loosely bound.", "°C": [200, 300, 400], "forward": {"rev-vdW-DF2_zero_point_change_to_the_top_eV": 0.02, "rev-vdW-DF2_prefactor_over_the_top_at_300_°C_per_s": "1.2e+13", "log10_rate_constant_per_s": {"rev-vdW-DF2": [-3.4, -0.5, 1.5], "r²SCAN+rVV10": [-5.2, -2.0, 0.3], "optB88-vdW": [-2.0, 0.6, 2.5], "RPBE": [-1.0, 1.5, 3.2], "range": [4.2, 3.5, 2.9], "range_without_RPBE": [3.2, 2.6, 2.2]}}, "backward": {"rev-vdW-DF2_zero_point_change_to_the_top_eV": -0.11, "rev-vdW-DF2_prefactor_over_the_top_at_300_°C_per_s": "2.6e+11", "log10_rate_constant_per_s": {"rev-vdW-DF2": [-11.1, -7.2, -4.4], "r²SCAN+rVV10": [-12.5, -8.4, -5.4], "optB88-vdW": [-11.2, -7.2, -4.5], "RPBE": [-17.2, -12.2, -8.7], "range": [6.1, 5.0, 4.3], "range_without_RPBE": [1.4, 1.2, 1.0]}}}, "in_rev-vdW-DF2": {"apart": {"Ir(cyclo[CH2CH2CHCHCH2CHCHCH])(Cp)*": "Ir to 4 Ir; C to 1 Ir (×8)", "Ir(Cp)*": "Ir to 4 Ir", "cyclo[CH2CH2CHCHCH2CHCHCH]*": "C to 1 Ir (×5)"}, "along_the_path": {"before": {"eV_against_the_top_on_the_structures_mesh": -0.48, "parting_Ir1–C13_Å": 2.7, "bonded": "Ir to 4 Ir; C to 1 Ir (×7)"}, "top": {"eV_against_the_top_on_the_structures_mesh": 0.0, "parting_Ir1–C13_Å": 3.29, "bonded": "Ir to 2 Ir; C to 1 Ir (×7)"}, "after": {"eV_against_the_top_on_the_structures_mesh": -0.79, "parting_Ir1–C13_Å": 4.14, "bonded": "Ir to 4 Ir; C to 1 Ir (×7)"}}, "at_the_top": {"bonds_to_the_slab_Å": {"Ir1–Ir(s)": [2.5, 2.5], "C2–Ir(s)": [2.28], "C4–Ir(s)": [2.18], "C9–Ir(s)": [2.13], "C11–Ir(s)": [2.17], "C19–Ir(s)": [2.15], "C21–Ir(s)": [2.16], "C29–Ir(s)": [2.16]}, "own_bonds_Å": {"C2–C4": 1.43, "C6–C9": 1.53, "C9–C11": 1.5, "C11–C13": 1.51, "C13–C16": 1.54, "C2–C19": 1.47, "C16–C19": 1.53, "Ir1–C23": 2.18, "C21–C23": 1.49, "Ir1–C25": 2.09, "C23–C25": 1.45, "Ir1–C27": 2.18, "C25–C27": 1.45, "C27–C29": 1.49}, "bader_charge_e": -0.2, "bader_charges_e": {"Ir1": 0.17, "C2": -0.1, "C4": -0.08, "C6": 0.06, "C9": -0.1, "C11": -0.1, "C13": 0.03, "C16": 0.04, "C19": -0.09, "C21": -0.09, "C23": -0.07, "C25": -0.13, "C27": -0.07, "C29": -0.09}, "work_function_eV": {"clean": 5.81, "with_it": 4.61}, "d_band_centre_of_the_bonded_atoms_when_clean_eV": -2.03, "largest_move_of_a_slab_atom_Å": 0.13, "wavenumbers_cm-1": "41i 61 81 109 118 119 121 128 197 220 227 250 290 311 313 343 354 387 404 427 514 522 567 587 588 636 661 732 734 738 762 771 786 807 831 853 863 885 885 896 912 918 940 959 975 982 993 994 1010 1015 1034 1041 1131 1152 1178 1194 1198 1204 1211 1242 1254 1261 1274 1291 1298 1318 1328 1329 1339 1358 1380 1388 1404 1425 2738 2849 2851 2858 2870 2897 2906 2907 2909 2912 2924 2952 3003 3085 3091 3103", "structure_Å": "Ir1 0.00 0.00 2.07; C2 4.91 1.98 2.10; H3 5.14 3.06 2.16; C4 6.04 1.12 2.28; H5 6.94 1.68 2.57; C6 6.05 -0.28 2.85; H7 5.67 -0.25 3.89; H8 7.11 -0.58 2.92; C9 5.34 -1.41 2.10; H10 5.80 -2.37 2.41; C11 3.85 -1.55 2.11; H12 3.61 -2.63 2.22; C13 3.00 -0.82 3.14; H14 1.95 -1.12 2.94; H15 3.25 -1.26 4.13; C16 3.03 0.71 3.29; H17 1.99 1.01 3.55; H18 3.64 0.97 4.18; C19 3.47 1.67 2.19; H20 2.93 2.62 2.35; C21 -2.77 -0.77 2.12; H22 -3.72 -1.25 2.40; C23 -1.61 -1.14 2.99; H24 -1.40 -2.18 3.25; C25 -1.19 -0.01 3.79; H26 -0.70 0.00 4.76; C27 -1.62 1.13 2.99; H28 -1.41 2.17 3.25; C29 -2.77 0.75 2.12; H30 -3.73 1.23 2.40; Ir(s) 0.40 -1.41 0.04; Ir(s) 0.40 1.42 0.04; Ir(s) 5.88 1.36 0.12; Ir(s) 5.83 -1.39 0.03; Ir(s) 3.15 -1.38 0.07; Ir(s) 3.10 1.38 0.10; Ir(s) -2.40 -1.36 0.08; Ir(s) -2.40 1.35 0.08"}}, "notes": ["Whatever has over nine atoms other than H is in a wider cell than the rest. Each energy is taken against its own cell's clean slab."], "doubts": ["Some of these results are doubtful; see the notes after them."], "notes_on_the_results": {"doubts": ["Ir(cyclo[CH2CH2CHCHCH2CHCHCH])(Cp)* has a ring that lies on the slab, and holds its Ir by only one carbon, so it's well on the way to splitting."]}, "run_times": ["a search for a fragment's poses with the learned potential PET-MAD (155 atoms): 1,797 s on 16 vCPUs (AMD EPYC).", "a search for a step's saddles with the learned potential PET-MAD (155 atoms): 6,995 s on 16 vCPUs (Intel Xeon).", "rev-vdW-DF2 search for a saddle and its ends in our DFT code, with the learned potential PET-MAD choosing the steps, 3 runs (155 atoms): 1,466 to 11,795 s each on 16 vCPUs (AMD EPYC).", "rev-vdW-DF2 relaxation of a slab in our DFT code (125 atoms): 186 s on 16 vCPUs (Intel Xeon).", "a run of our DFT code that needed more memory, 2 runs (125 to 155 atoms): 253 to 365 s each on 16 vCPUs (AMD EPYC, Intel Xeon).", "rev-vdW-DF2 single point on a slab in our DFT code, with a search for lower electronic states, 2 runs (125 to 155 atoms): 474 to 1,316 s each on 32 vCPUs (AMD EPYC, Intel Xeon).", "r²SCAN+rVV10 single point on a slab in our DFT code, with a search for lower electronic states, 2 runs (125 to 155 atoms): 524 to 734 s each on 16 vCPUs (AMD EPYC, Intel Xeon).", "optB88-vdW single point on a slab in our DFT code, with a search for lower electronic states, 2 runs (125 to 155 atoms): 178 to 338 s each on 16 vCPUs (AMD EPYC).", "RPBE single point on a slab in our DFT code, with a search for lower electronic states, 2 runs (125 to 155 atoms): 165 to 247 s each on 16 vCPUs (AMD EPYC, Intel Xeon).", "rev-vdW-DF2 single point on a slab in our DFT code, with a search for lower electronic states (125 atoms): 92 s on 16 vCPUs (AMD EPYC).", "searches for saddles and their ends with a learned potential, and not DFT (155 atoms): 31 s on one shared H100.", "rev-vdW-DF2 relaxation of a held top in our DFT code, with the learned potential PET-MAD choosing the steps (155 atoms): 295 s on 16 vCPUs (Intel Xeon).", "rev-vdW-DF2 force constants of an adsorbate by finite differences in our DFT code, 5 runs (155 atoms): 2,202 to 4,785 s each on 16 vCPUs (AMD EPYC, Intel Xeon)."]}